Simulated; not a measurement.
{"formula": "Sr2AuGe2", "space_group": "C2/m", "property": "orbital make-up of the electronic states", "method": {"name": "r²SCAN, with Löwdin's projections of the states", "program": "our DFT code", "known_error": "In our tests on 61 crystals, our DFT code and VASP agreed within 0.05 eV on a centre and 1 point on a share nine times in ten, but another choice of orbitals often changes a share by 10 to 60% of itself, and typically moves a centre by 0.1 eV, or by 0.3 for an early metal's d and 0.7 for a metal's p."}, "notes": ["Our DFT code projects the states on free atoms' orbitals, made orthogonal by Löwdin's method, and our own script averages over energy, so counts and shares are approximate.", "A shell's centre is the mean energy of the middle 80% of its filled states, over all its element's atoms, and its marks are the means around their 10% and 90% points. Its count includes its share of the bonds, so a formally empty shell has one too.", "Energies are from the Fermi level, and states are counted down to −12 eV, or −17 for Ge 4s and Ge 4p. A shell may have gaps between its marks, so its centre is a mean and needn't be a level. Weight in a distant band can pull a mark far out, and the centre too.", "Densities of states are of both spins, and are converged to about 5%, except beside narrow peaks and in dips. Those at the Fermi level are averaged over about 0.1 eV, so beside a steep edge they take in its tail.", "The rest of the states lies in shells that aren't named, such as most elements' outer s, or in no orbital, as between the atoms. Most metals' empty p shells aren't projected on, so their neighbours' counts and shares take in part of that weight.", "The empty d shell of Sr is projected on for the shares, and not for the counts.", "The d shell of Sr is wide enough to take in part of the neighbours' states, so its weight at the Fermi level can be too high.", "These states are calculated without spin–orbit coupling, which would split Au 5d."], "values": {"filled_shells": {"Au 5d": {"electrons_per_atom": 9.7, "centre_eV": -4.79, "lower_mark_eV": -5.5, "upper_mark_eV": -3.9}, "Ge 4s": {"electrons_per_atom": 1.6, "centre_eV": -8.21, "lower_mark_eV": -10.1, "upper_mark_eV": -3.5}, "Ge 4p": {"electrons_per_atom": 3.6, "centre_eV": -2.08, "lower_mark_eV": -5.6, "upper_mark_eV": -0.4}}, "states_at_the_fermi_level_per_eV_per_atom": 0.44, "mean_states_per_eV_per_atom_in_ranges_from_the_fermi_level": {"−1.5 to 0 eV": 0.56, "−0.3 to 0 eV": 0.45, "0 to 0.3 eV": 0.33, "0 to 1.5 eV": 0.38}, "shares_at_the_fermi_level_percent": {"Ge 4p": 51, "Sr 4d": 34, "Au 5d": 5, "Ge 4s": 1, "the rest": 9}, "states_at_the_fermi_level_per_eV_per_atom_of_its_element": {"Sr 4d": 0.37, "Au 5d": 0.11, "Ge 4s": 0.01, "Ge 4p": 0.56}}, "structure": {"cell": {"a": 11.556, "b": 4.549, "c": 11.385, "beta": 117.27}, "sites": [["Sr", "4i", 0.0969, 0, 0.3983], ["Sr", "4i", 0.2882, 0, 0.8476], ["Au", "4i", 0.4373, 0, 0.1838], ["Ge", "4i", 0.043, 0, 0.9202], ["Ge", "4i", 0.3892, 0, 0.3931]], "relaxed_in": "r²SCAN", "starting_structure": "a calculated one from the Alexandria database"}, "ground_state": {"method": "r²SCAN", "program": "our DFT code", "energy_above_hull_meV_per_atom": 4, "magnetic_order": "none"}, "notes_on_the_results": {"notes": ["Within 1.5 eV of the Fermi level the density of states, per eV and atom and averaged over about 0.1 eV, is highest (0.86) at −1.30 eV. It stays above half of that from −1.98 to +0.03 eV, which reaches beyond those 1.5 eV. Within 1.5 eV of the Fermi level it is lowest (0.13) at +0.70 eV."]}, "run_times": {"this_property": ["Our DFT code, r²SCAN single point with density of states, 2 runs (10 atoms, 9×9×9 k-mesh, 16×16×16 k-mesh for the density of states): 2.2 min each on 16 vCPUs (AMD EPYC).", "Of these, the runs added for the analysis of the shells (methods run: r²SCAN) used 35 vCPU-minutes.", "Of these, the runs added for the analysis of the Fermi level (methods run: r²SCAN) used 36 vCPU-minutes.", "A calculation may also rest on runs that weren't added for it."]}}